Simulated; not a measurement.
{"film": "amorphous InGaZnO₄", "defect": "one added H", "series": "Added H atoms in amorphous InGaZnO₄, from site to site", "method": "Plane-wave PAW DFT in our DFT code, at the one k-point (¼, ¼, ¼) and at the film's own fixed lattice. r²SCAN found the structures, with the middle of a smooth cutoff at 330 eV in the searches and then at 540 eV. HSE06, DD-PBE0 and HISS are single points at those structures, at 510 eV. DD-PBE0 has 1/ε∞ = 0.276 of exact exchange, by the film's calculated ε∞, and HISS is a double range-separated hybrid. An even number of electrons was relaxed without spin, and then tested for a lower magnetic state in r²SCAN, but in the hybrids only at saddles with a narrow gap. \"HSE06, relaxed\" is no single point, but has each structure converged again in HSE06. At each charge DFT relaxed starting structures about the site, and for a full shell that stayed there a learned potential proposed more. The lowest form at the site was taken, which needn't be the lowest in the cell. Where hops were searched, it then settled, step by step, into any lower minimum that it reaches with its electrons kept, either over less than 0.2 eV or, if that minimum is no hop away, by a way no higher than its lowest hop. Values are for the settled form unless they say otherwise. H was searched throughout one sphere, of radius 3.5 Å about an O, so its forms lie at different places. At +1 it's a hydroxyl. At −1 it was searched as H⁻ on metal, and separately as a hydroxyl beside two electrons that metals trap within 4.2 Å of the H, and a level takes the lower of those in each method unless it says otherwise. That second search mostly began by drawing two metals together as the O between them made way. It had no learned potential, hops or settling, so how fast its form arises is unknown, and charge 0 wasn't started from it. A hop moves an O or H by over 1.5 Å to another site, or changes what an H is bonded to. It keeps any trapped electrons at every minimum and saddle on its way, and in r²SCAN has a barrier back of at least 0.15 eV. Its barrier is r²SCAN's highest saddle over the start, with no zero-point energy or correction for images. Where it has several, those within 0.1 eV of that one were tested too, and some lower ones, as where its prefactor is large. Its rate adds the waiting time over any of them that lengthens the wait by a quarter or more in some method. An untested one may still be the slowest. A rate is along that one way, and counts no time in any minimum but the start. A hop's end may fall further. A single hop may be undone, so these aren't the activation energies of diffusion. Climbing-image nudged elastic bands (NEBs) ran towards the likeliest neighbouring minima. A saddle was sought at each hump, and any that converged was relaxed down both sides, until saddles, or NEBs with no hump, joined the two ends, or a few rounds had run. The lowest hops found are given, with each sort of end in turn. Rates are from harmonic transition-state theory with quantum modes and no thermal expansion, times Skodje and Truhlar's tunnelling factor for a parabolic barrier. A prefactor is one saddle's rate divided by exp(−barrier/kT), so it includes the zero-point energy, which the barrier leaves out. Every method's rate has r²SCAN's prefactor, in which any other mode within 15 cm⁻¹ of zero counts as 15. The modes are the whole cell's, at the lower cutoff. Structures and charges are r²SCAN's. In, Ga and Zn count as bonded to O within 2.65, 2.35 and 2.5 Å, and to H within 2.45, 2.2 and 2.25. A bond to O is broken or made if it passes that by 0.15 Å on both sides. Coordinates are in Å from the O, the vacant site, the H or the middle of two H.", "film's_making": "The film is modelled by 8 cubic, periodic and stoichiometric cells of 168 atoms, with no surface and no hydrogen of their own. A learned potential cooled each from a melt, at 10 K/ps from 1,900 to 700 K, at no pressure. r²SCAN relaxed the cells to zero pressure, though a cube keeps a shear stress of about 1 GPa, and aged them: it put a vacancy (neutral, and +2) or a proton at each O, or a hydride beside each metal atom, relaxed, undid that and relaxed again, and kept any form that was over 0.04 eV lower with no O–O or metal–metal bond. A wider search can still find lower ones. A sputtered or ALD film isn't made so, and its structure may differ.", "known_errors": "At 34 sites r²SCAN's search was repeated with twice the effort and another seed. Of their 50 lowest barriers, 37 stayed within 0.05 eV. The rest moved by a median of 24%, and three several-fold, mostly as the defect began in another form. At the full cutoff and with opposite finite differences, 12 hops' r²SCAN prefactors moved by 0.08 of a decade (root mean square; 20%), but the harmonic approximation itself wasn't tested. Converged again in cells eight times as large, in r²SCAN at the lower cutoff, 61 barriers moved by 0.10 eV (root mean square; 12% of their mean), and most where the defect rearranges the film widely. Nine more had saddles whose filled level lay over r²SCAN's conduction edge or within 0.3 eV of it, and at least four of those ionised. Even with their electrons kept at the defect, the nine fell by 25% on average (17% in HSE06 at those structures), and two by over 75%. At the same structures, 31 r²SCAN barriers differed in VASP by 0.05 eV (root mean square; 6%). Against the RPA at the same structures, 36 barriers of defects with H were on average 12% lower in r²SCAN, and 7 to 8% in HSE06 and DD-PBE0, while HISS's scattered by 12%. For 24 of bare vacancies, the root mean square difference was 5% in HSE06 and DD-PBE0, 10% in r²SCAN and 14% in HISS. ", "lab_check": "We found no measurement of single hops in a film, or of H⁻'s, so only H⁺'s long-range diffusion was tested. For H⁺ in crystalline In₂O₃, HSE06's diffusivity at 450 °C was 6 times the measured one, within our bar of 30 times, but its activation energy was 44% (0.21 eV) too high, which misses our bar of 25%. In amorphous InGaZnO₄, HSE06's diffusivity (a geometric mean of eight cells) was off from four measured ones by a factor of 12 (from the logarithms' root mean square), within the bar of 30, being about 12 times too low at 100 °C and 19 times too high at 400. Its activation energy was 54% (0.44 eV) over the slope through those four, which misses the bar of 25%, and the other methods' were 46 to 68% over. The search was widened after the first comparison, in which HSE06 had a factor of 14 and 61%. The four are from one study, by way of a later paper's figure, of films rich in H whose ratio we took to be 1:1:1, and don't lie on one line: deuterium's slope up to 200 °C is 0.89 eV, and H's from 300 °C is 1.29. In crystalline ZnO, where we set no bar as measured slopes disagree, HSE06's diffusivity at 300 °C was about 85 times two measured ones, which traps may lower. Models of films' anneals and transistors' drift that were built on like calculations have missed their tests against measurements.", "cell": {"atoms": "In24 Ga24 Zn24 O96", "side_Å": 12.92, "film's_density_g/cm³": 5.84}, "site": "cell 8, site 121, an O that was chosen at random, apart from its cell's others", "charges": [{"charge": "+1", "start": {"hydrogen_is": "a hydroxyl", "hydrogen": [{"nearest_O_Å": 0.985, "next_O_Å": 1.76, "between_those_O_Å": 2.63, "nearest_O's_metals": "Ga at 1.86 Å (4 O), Zn at 2.04 Å (4 O), Zn at 2.48 Å (5 O)", "Bader_charge_e": 0.62}]}, "search": "16 relaxations at neighbouring places, 21 NEBs and 25 saddles", "hops": [{"hop": "the proton moves to another O", "saddles_on_the_way": 1, "H_moves_Å": [1.24], "film's_change": {"furthest_move": "O by 1.37 Å", "move_over_0.5_Å": "3 O and 1 Zn", "bonds_broken": "1 In–O and 1 Zn–O", "bonds_made": "2 Zn–O"}, "saddle": {"its_unstable_mode_moves_most": "H", "hydrogen": [{"nearest_O_Å": 1.124, "next_O_Å": 1.31, "between_those_O_Å": 2.41, "nearest_O's_metals": "Ga at 1.85 Å (4 O), Zn at 2.05 Å (4 O), Zn at 2.19 Å (5 O)", "Bader_charge_e": 0.62}], "atoms_within_3.5_Å_of_the_moving_H_xyz": "H 0.00 0.00 0.00; O 0.82 0.32 -0.69; O -1.16 -0.10 0.60; Zn -0.57 1.99 -0.45; Zn 0.14 -0.72 -2.32; Ga -1.88 -1.59 -0.13; Ga 2.52 0.34 0.05; O -0.67 -2.21 -1.33; O -1.44 1.19 -1.94; O -0.64 2.27 1.52; Zn -1.93 0.85 2.10; Zn 1.01 1.67 2.55; O 2.42 1.89 1.11; O 3.12 -1.11 1.01", "imaginary_wavenumber_cm⁻¹": 250}, "end": {"hydrogen_is": "a hydroxyl", "hydrogen": [{"nearest_O_Å": 0.995, "next_O_Å": 1.66, "between_those_O_Å": 2.64, "nearest_O's_metals": "Ga at 1.84 Å (4 O), Zn at 2.00 Å (4 O)", "Bader_charge_e": 0.62}]}, "end_over_the_start_eV": {"r²SCAN": 0.43, "HSE06": 0.46, "DD-PBE0": 0.48, "HISS": 0.61, "HSE06, relaxed": 0.44}, "barrier_eV": {"r²SCAN": 0.67, "HSE06": 0.7, "DD-PBE0": 0.73, "HISS": 0.86, "HSE06, relaxed": 0.69}, "barrier's_range_across_methods": {"eV": 0.19, "percent_of_their_mean": 26}, "zero-point_change_eV": -0.12, "rates": {"100 °C": {"prefactor_THz": 160.0, "log10_of_the_rate_per_second": {"r²SCAN": 5.2, "HSE06": 4.7, "DD-PBE0": 4.4, "HISS": 2.6, "HSE06, relaxed": 4.9}, "range_in_decades": 2.6, "H's_rate_over_D's": 2.3}, "250 °C": {"prefactor_THz": 66.0, "log10_of_the_rate_per_second": {"r²SCAN": 7.4, "HSE06": 7.1, "DD-PBE0": 6.8, "HISS": 5.5, "HSE06, relaxed": 7.2}, "range_in_decades": 1.8, "H's_rate_over_D's": 1.9}, "400 °C": {"prefactor_THz": 41.0, "log10_of_the_rate_per_second": {"r²SCAN": 8.6, "HSE06": 8.4, "DD-PBE0": 8.2, "HISS": 7.2, "HSE06, relaxed": 8.5}, "range_in_decades": 1.4, "H's_rate_over_D's": 1.6}}}, {"hop": "the proton moves to another O", "saddles_on_the_way": 3, "at_the_highest": "H turns on its O", "H_moves_Å": [3.62], "film's_change": {"furthest_move": "O by 0.97 Å", "move_over_0.5_Å": "1 O and 1 Ga", "bonds_broken": "1 Ga–O", "bonds_made": "2 Ga–O"}, "saddle": {"its_unstable_mode_moves_most": "H", "hydrogen": [{"nearest_O_Å": 0.966, "next_O_Å": 2.24, "between_those_O_Å": 3.15, "nearest_O's_metals": "Ga at 1.87 Å (4 O), Zn at 2.02 Å (5 O)", "Bader_charge_e": 0.54}], "atoms_within_3.5_Å_of_the_moving_H_xyz": "H 0.00 0.00 0.00; O -0.19 0.20 0.93; Zn -1.44 -0.89 -1.15; Ga 1.55 0.17 1.59; O 0.45 -1.29 -1.78; O 2.47 0.34 0.01; Zn -1.76 1.48 1.02; Ga 1.97 -0.39 -1.67; O -2.41 0.82 -0.72; O -1.84 -2.25 0.17; O 1.36 1.71 2.61; O -0.91 1.32 -3.01; O 1.41 3.10 -0.73; O 2.08 -1.33 2.47", "imaginary_wavenumber_cm⁻¹": 249}, "end": {"hydrogen_is": "a hydroxyl", "hydrogen": [{"nearest_O_Å": 0.994, "next_O_Å": 1.85, "between_those_O_Å": 2.84, "nearest_O's_metals": "Ga at 1.97 Å (5 O), In at 2.18 Å (5 O), In at 2.55 Å (6 O)", "Bader_charge_e": 0.61}]}, "end_over_the_start_eV": {"r²SCAN": 0.26, "HSE06": 0.27, "DD-PBE0": 0.29, "HISS": 0.36, "HSE06, relaxed": 0.23}, "barrier_eV": {"r²SCAN": 0.67, "HSE06": 0.68, "DD-PBE0": 0.67, "HISS": 0.66, "HSE06, relaxed": 0.68}, "barrier's_range_across_methods": {"eV": 0.02, "percent_of_their_mean": 3}, "zero-point_change_eV": -0.01, "rates": {"100 °C": {"prefactor_THz": 6.4, "log10_of_the_rate_per_second": {"r²SCAN": 3.7, "HSE06": 3.7, "DD-PBE0": 3.7, "HISS": 3.9, "HSE06, relaxed": 3.7}, "range_in_decades": 0.2, "H's_rate_over_D's": 1.2}, "250 °C": {"prefactor_THz": 6.9, "log10_of_the_rate_per_second": {"r²SCAN": 6.4, "HSE06": 6.3, "DD-PBE0": 6.4, "HISS": 6.5, "HSE06, relaxed": 6.3}, "range_in_decades": 0.2, "H's_rate_over_D's": 1.2}, "400 °C": {"prefactor_THz": 7.4, "log10_of_the_rate_per_second": {"r²SCAN": 7.8, "HSE06": 7.8, "DD-PBE0": 7.8, "HISS": 7.9, "HSE06, relaxed": 7.8}, "range_in_decades": 0.1, "H's_rate_over_D's": 1.2}}}, {"hop": "the proton moves to another O", "saddles_on_the_way": 2, "H_moves_Å": [3.25], "film's_change": {"furthest_move": "Zn by 0.73 Å", "move_over_0.5_Å": "1 Zn and 2 O", "bonds_broken": "1 Zn–O"}, "saddle": {"its_unstable_mode_moves_most": "H", "hydrogen": [{"nearest_O_Å": 1.201, "next_O_Å": 1.29, "between_those_O_Å": 2.48, "nearest_O's_metals": "Ga at 1.92 Å (4 O), Zn at 2.03 Å (4 O), Zn at 2.21 Å (4 O)", "Bader_charge_e": 0.62}], "atoms_within_3.5_Å_of_the_moving_H_xyz": "H 0.00 0.00 0.00; O 0.38 -0.12 1.13; O -0.56 0.23 -1.14; Zn -1.71 0.24 1.77; Zn 1.75 1.35 1.42; Ga -2.21 1.04 -1.05; In -0.54 -1.70 -2.02; Ga 1.11 -1.59 2.13; O -0.09 -2.93 -0.48; O -2.96 0.09 0.34; O 2.74 1.38 -0.22", "imaginary_wavenumber_cm⁻¹": 992}, "end": {"hydrogen_is": "a hydroxyl", "hydrogen": [{"nearest_O_Å": 0.999, "next_O_Å": 1.72, "between_those_O_Å": 2.65, "nearest_O's_metals": "Ga at 1.86 Å (4 O), Zn at 1.96 Å (4 O)", "Bader_charge_e": 0.63}]}, "end_over_the_start_eV": {"r²SCAN": -0.18, "HSE06": -0.24, "DD-PBE0": -0.25, "HISS": -0.31, "HSE06, relaxed": -0.23}, "barrier_eV": {"r²SCAN": 0.93, "HSE06": 0.99, "DD-PBE0": 1.03, "HISS": 1.2, "HSE06, relaxed": 0.99}, "barrier's_range_across_methods": {"eV": 0.27, "percent_of_their_mean": 26}, "zero-point_change_eV": -0.15, "rates": {"100 °C": {"prefactor_THz": 550.0, "log10_of_the_rate_per_second": {"r²SCAN": 2.2, "HSE06": 1.3, "DD-PBE0": 0.8, "HISS": -1.5, "HSE06, relaxed": 1.3}, "range_in_decades": 3.6, "H's_rate_over_D's": 5.2}, "250 °C": {"prefactor_THz": 120.0, "log10_of_the_rate_per_second": {"r²SCAN": 5.1, "HSE06": 4.5, "DD-PBE0": 4.2, "HISS": 2.5, "HSE06, relaxed": 4.5}, "range_in_decades": 2.6, "H's_rate_over_D's": 3.1}, "400 °C": {"prefactor_THz": 59.0, "log10_of_the_rate_per_second": {"r²SCAN": 6.8, "HSE06": 6.3, "DD-PBE0": 6.1, "HISS": 4.8, "HSE06, relaxed": 6.3}, "range_in_decades": 2.0, "H's_rate_over_D's": 2.4}}}]}, {"charge": "−1", "start": {"hydrogen_is": "H on metal", "hydrogen": [{"nearest_O_Å": 2.765, "its_metals": "In at 1.79 Å (4 O), Zn at 1.99 Å (4 O)", "Bader_charge_e": -0.4}]}, "search": "22 relaxations at neighbouring places, 12 NEBs and 17 saddles", "ionising": "It can give electrons to the conduction band, as it becomes a hydroxyl. In r²SCAN the lowest such way found has its top 1.10 eV over the start. That is only an upper bound, and has no rate, since the band lies well over its true edge at this k-point.", "hops": [{"hop": "from H on metal to a hydroxyl", "saddles_on_the_way": 1, "H_moves_Å": [1.83], "film's_change": {"furthest_move": "Zn by 0.24 Å"}, "saddle": {"its_unstable_mode_moves_most": "H", "hydrogen": [{"nearest_O_Å": 1.36, "next_O_Å": 2.85, "between_those_O_Å": 3.59, "nearest_O's_metals": "Ga at 1.92 Å (4 O), Zn at 2.01 Å (4 O), In at 2.20 Å (6 O)", "its_metals": "In at 1.87 Å (4 O)", "Bader_charge_e": 0.06}], "atoms_within_3.5_Å_of_the_moving_H_xyz": "H 0.00 0.00 0.00; O 0.44 -0.89 0.93; In 0.00 1.75 -0.66; Ga 0.50 -2.31 -0.36; Zn -1.09 -0.76 2.22; In 2.25 0.31 1.31; O -1.05 2.36 1.18; O -1.16 -2.42 -0.99; Zn -2.54 -1.14 -0.67; O -2.69 -0.24 1.06; O 2.82 0.24 -0.90; O 1.77 2.38 0.41; O 1.50 -1.84 -1.85; Ga -2.74 1.64 0.80; Ga 2.03 -0.10 -2.62; O 0.85 1.28 -2.99", "imaginary_wavenumber_cm⁻¹": 1074}, "end": {"hydrogen_is": "a hydroxyl", "hydrogen": [{"nearest_O_Å": 1.009, "next_O_Å": 2.78, "between_those_O_Å": 3.16, "nearest_O's_metals": "Ga at 2.00 Å (4 O), Zn at 2.10 Å (4 O), In at 2.29 Å (6 O)", "Bader_charge_e": 0.46}], "trapped_electrons": {"of_the_highest_filled_level": "In with 4 O has 21% (and gains 0.74 e)"}}, "end_over_the_start_eV": {"r²SCAN": 0.7, "HSE06": 0.73, "DD-PBE0": 0.8, "HISS": 1.01, "HSE06, relaxed": 0.7}, "barrier_eV": {"r²SCAN": 0.99, "HSE06": 1.01, "DD-PBE0": 1.05, "HISS": 1.19, "HSE06, relaxed": 1.02}, "barrier's_range_across_methods": {"eV": 0.21, "percent_of_their_mean": 20}, "zero-point_change_eV": -0.05, "rates": {"100 °C": {"prefactor_THz": 110.0, "log10_of_the_rate_per_second": {"HSE06": 0.3, "DD-PBE0": -0.2, "HISS": -2.1, "HSE06, relaxed": 0.2}, "range_in_decades": 2.4, "H's_rate_over_D's": 2.5}, "250 °C": {"prefactor_THz": 56.0, "log10_of_the_rate_per_second": {"HSE06": 4.0, "DD-PBE0": 3.6, "HISS": 2.2, "HSE06, relaxed": 3.9}, "range_in_decades": 1.7, "H's_rate_over_D's": 1.8}, "400 °C": {"prefactor_THz": 43.0, "log10_of_the_rate_per_second": {"HSE06": 6.0, "DD-PBE0": 5.8, "HISS": 4.7, "HSE06, relaxed": 6.0}, "range_in_decades": 1.3, "H's_rate_over_D's": 1.6}}, "notes": ["At the saddle, in r²SCAN, the highest filled level lies over the conduction edge or within 0.3 eV of it, so in a larger cell the band may take its electrons.", "At the end, in r²SCAN, HSE06 and HISS, the highest filled level lies over the conduction edge or within 0.3 eV of it, so in a larger cell the band may take its electrons."]}, {"hop": "H moves among the metals", "saddles_on_the_way": 1, "H_moves_Å": [2.9], "film's_change": {"furthest_move": "O by 1.22 Å", "move_over_0.5_Å": "5 O and 1 Zn", "bonds_broken": "1 In–O, 1 Ga–O and 1 Zn–O", "bonds_made": "3 In–O and 1 Zn–O"}, "saddle": {"its_unstable_mode_moves_most": "H", "hydrogen": [{"nearest_O_Å": 2.494, "its_metals": "Zn at 1.99 Å (4 O), In at 1.99 Å (5 O)", "Bader_charge_e": -0.48}], "atoms_within_3.5_Å_of_the_moving_H_xyz": "H 0.00 0.00 0.00; Zn -1.35 -0.45 1.40; In 0.53 0.80 -1.75; O 1.84 1.67 -0.21; O -2.35 -0.97 -0.22; O -0.29 -2.10 1.51; O -1.16 2.18 -1.38; O -0.92 -0.32 -2.68; Zn -0.98 -2.73 -0.30; O -1.27 2.21 1.45; O 2.51 -1.45 0.60; In 0.97 2.28 1.73; Ga 1.40 -1.78 2.05; Ga 3.04 0.27 -0.16; O 2.38 -0.55 -1.86; In -2.59 0.59 -1.64; Ga 2.07 -2.22 -1.05; O 1.37 -0.21 3.09", "imaginary_wavenumber_cm⁻¹": 102}, "end": {"hydrogen_is": "H on metal", "hydrogen": [{"nearest_O_Å": 2.451, "its_metals": "Ga at 1.79 Å (4 O), In at 2.05 Å (5 O), Zn at 2.18 Å (5 O)", "Bader_charge_e": -0.5}]}, "end_over_the_start_eV": {"r²SCAN": 0.86, "HSE06": 0.85, "DD-PBE0": 0.85, "HISS": 0.88, "HSE06, relaxed": 0.84}, "barrier_eV": {"r²SCAN": 1.25, "HSE06": 1.24, "DD-PBE0": 1.23, "HISS": 1.24, "HSE06, relaxed": 1.24}, "barrier's_range_across_methods": {"eV": 0.03, "percent_of_their_mean": 2}, "zero-point_change_eV": -0.01, "rates": {"100 °C": {"prefactor_THz": 5.2, "log10_of_the_rate_per_second": {"r²SCAN": -4.2, "HSE06": -4.0, "DD-PBE0": -3.9, "HISS": -4.1, "HSE06, relaxed": -4.1}, "range_in_decades": 0.4, "H's_rate_over_D's": 1.3}, "250 °C": {"prefactor_THz": 4.8, "log10_of_the_rate_per_second": {"r²SCAN": 0.6, "HSE06": 0.8, "DD-PBE0": 0.9, "HISS": 0.7, "HSE06, relaxed": 0.7}, "range_in_decades": 0.3, "H's_rate_over_D's": 1.2}, "400 °C": {"prefactor_THz": 4.6, "log10_of_the_rate_per_second": {"r²SCAN": 3.3, "HSE06": 3.4, "DD-PBE0": 3.5, "HISS": 3.4, "HSE06, relaxed": 3.4}, "range_in_decades": 0.2, "H's_rate_over_D's": 1.1}}}]}], "note_on_the_runs": "A run of rough relaxations has up to four, with the time of all and the steps of the longest.", "run_times": ["rough r²SCAN relaxations of a search, in our DFT code, 10 runs (169 atoms): 112 to 591 s each on 8 vCPUs (AMD EPYC, Intel Xeon).", "rough r²SCAN bands, with their saddles and descents, in our DFT code, 33 runs (169 atoms): 143 to 2,789 s each on 8 vCPUs (AMD EPYC, Intel Xeon).", "r²SCAN saddle search and single point, in our DFT code, 6 runs (169 atoms): 263 to 312 s each on 8 vCPUs (AMD EPYC).", "single points in HSE06, DD-PBE0, HISS, with the search for lower states, in our DFT code, 10 runs (169 atoms): 37 to 115 s each on one H200.", "HSE06 saddle search and single point, in our DFT code, 5 runs (169 atoms): 27 to 36 s each on one H200.", "r²SCAN relaxation and single point, in our DFT code, 5 runs (169 atoms): 207 to 453 s each on 8 vCPUs (AMD EPYC).", "HSE06 relaxation and single point, in our DFT code, 5 runs (169 atoms): 21 to 37 s each on one H200.", "the whole cell's rough r²SCAN force constants, by finite differences, in our DFT code, 7 runs (169 atoms): 167 to 210 s each on one H200."]}